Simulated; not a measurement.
{"formula": "AgZrGe2O7", "space_group": "C2", "property": "magnetic ordering temperature, exchange couplings and magnons", "method": {"name": "r²SCAN fit to collinear orders' energies, with a classical Monte Carlo", "program": "The DFT code and UppASD 6.0.2", "known_error": "Our tests had too few crystals with such spins to give its error."}, "notes": ["The couplings are from the energies of collinear orders, with the relaxed crystal held. 10 runs were made, in cells of up to 22 atoms. The k-meshes have 60 to 75 points.", "The Curie–Weiss temperature is much rougher than an ordering temperature, and can have the wrong sign where couplings compete.", "A coupling's neighbours are the number of such pairs that an atom of its first site has, on average.", "With the same couplings, quantum spins S would have mean-field and Curie–Weiss temperatures (S + 1)/S times as large as these classical ones.", "The remaining notes are on the crystal's structure and ground state.", "r²SCAN can choose the wrong magnetic order, or give one to a crystal that really has none."], "caution": "Some of these results are doubtful; see the notes after them.", "structure": {"cell": {"a": 6.955, "b": 8.741, "c": 4.973, "beta": 103.91}, "sites": [["Ag", "2a", 0, 0, 0], ["Zr", "2a", 0, 0.6172, 0], ["Ge", "4c", 0.2095, 0.2888, 0.4143], ["O", "2b", 0, 0.2112, 0.5], ["O", "4c", 0.1069, 0.8035, 0.2759], ["O", "4c", 0.1654, 0.465, 0.254], ["O", "4c", 0.2466, 0.6482, 0.8181]], "relaxed_in": "r²SCAN", "starting_structure": "a calculated one from the Open Quantum Materials Database"}, "values": {"neel_temperature_K": 14, "mean_field_temperature_K": 23, "curie_weiss_temperature_K": -29, "model_keeps_the_order": true, "magnon_bandwidth_meV": null, "mean_spins_with_what_they_induce_μB": {"Ag": 1.0}, "chief_couplings": [{"pair": "Ag–Ag", "distance_Å": 4.97, "neighbours": 2, "spins": "parallel", "J_meV": -0.19}, {"pair": "Ag–Ag", "distance_Å": 5.59, "neighbours": 4, "spins": "opposed", "J_meV": -0.49}, {"pair": "Ag–Ag", "distance_Å": 6.9, "neighbours": 4, "spins": "opposed", "J_meV": -1.19}, {"pair": "Ag–Ag", "distance_Å": 6.96, "neighbours": 2, "spins": "parallel", "J_meV": -0.24}, {"pair": "Ag–Ag", "distance_Å": 7.52, "neighbours": 2, "spins": "parallel", "J_meV": 0.05}]}, "ground_state": {"method": "r²SCAN", "program": "dft", "energy_above_hull_meV_per_atom": 73, "magnetic_order": "antiferromagnetic"}, "notes_on_the_results": {"notes": ["They are fitted to E = −Σ J e·e over pairs of unit vectors, so a positive J favours parallel spins. There are 5 couplings, out to 7.5 Å, which take in those of longer bonds. They have as many terms as there are energies, so nothing tests the fit. Divalent silver is like divalent copper, for which KCuF₃ came out over four times too warm, and it has hardly been tested here.", "All of one atom's couplings add up to: Ag +5.96 meV. In such a sum each counts as positive where it favours this order. In the model, parallel spins lie 6.7 meV per spin above this order, with the structure held.", "Cooled in UppASD, the model ends in a spiral or canted state, 0.01 meV per spin below this order. That gain is only 0.3% of the cooled state's energy. In that state the Ag–Ag pairs at 5.59 Å that are opposed in this order have a mean cosine of −0.87, and the Ag–Ag pairs at 6.96 Å that are parallel in this order have a mean cosine of +0.50. That is so near to this order that it counts as the same.", "Since this order isn't stable in the model, it has no magnons.", "The remaining notes are on the crystal's structure and ground state.", "Without a U, the gap in r²SCAN of a compound with moments on an open d shell can be several times too narrow."]}, "run_times": {"this_property": ["r²SCAN single point, 10 runs (22 atoms, spin-polarised): from 13 s to 33 s (both of those: 72 k-points) on 16 vCPUs (AMD EPYC), summing to 3.8 min.", "UppASD, classical Heisenberg Monte Carlo temperature scan with the model's ground state (2 spins and 14 couplings per cell, supercells of some thousands of spins): 30 s on 16 vCPUs (AMD EPYC).", "Together these used 69 vCPU-minutes."]}}